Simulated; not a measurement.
{"formula": "Ho2Nb3Ge4", "space_group": "Pnma", "property": "Bader charges", "method": {"name": "r²SCAN, with Bader's analysis of the density", "program": "our DFT code", "known_error": "In our tests on ten compounds of lanthanides with 4f in the core, our DFT code's charge on the lanthanide was 0.03 to 0.08 e higher than VASP's, and no other element's differed by more."}, "notes": ["Sites are numbered by element in the order of the structure's list, and are given only where an element's atoms differ by 0.05 e or more.", "A Bader charge is not an oxidation state: in a salt it's usually smaller, and in an alloy it also counts how the atoms share the space.", "Our own script averages the atoms' charges, and gives any maximum of the density on a bond between two like atoms of a non-metal or metalloid to those atoms.", "Electrons between the atoms, as in an electride, count as an atom's unless the density has a maximum there.", "The remaining notes are on the crystal's structure and ground state.", "Ho is calculated as trivalent, with its 4f electrons held in the core, so their moment and levels are left out. Its PAW file is pslibrary's, regenerated with an added f projector that was set by agreement with VASP."], "values": {"mean_charges_e": {"Ho": 1.47, "Nb": 0.77, "Ge": -1.32}, "charges_of_unlike_sites_e": {"Nb1": 0.69, "Nb2": 0.81, "Ge1": -1.24, "Ge2": -1.3, "Ge3": -1.36}, "mean_basin_volumes_Å3": {"Ho": 16.0, "Nb": 16.5, "Ge": 21.6}}, "structure": {"cell": {"a": 6.967, "b": 13.495, "c": 7.151}, "sites": [["Ho", "8d", 0.0032, 0.0955, 0.1746], ["Nb", "4c", 0.1652, 0.25, 0.5129], ["Nb", "8d", 0.1589, 0.6268, 0.3278], ["Ge", "4c", 0.041, 0.25, 0.8799], ["Ge", "4c", 0.3052, 0.25, 0.1372], ["Ge", "8d", 0.1751, 0.0412, 0.5383]], "relaxed_in": "r²SCAN", "starting_structure": "a calculated one from the Materials Project"}, "ground_state": {"method": "r²SCAN", "program": "our DFT code", "energy_above_hull_meV_per_atom": 0, "magnetic_order_without_4f_moments": "none"}, "run_times": {"this_property": ["Our DFT code, r²SCAN single point with Bader charges (36 atoms, 144 k-points): 73 s on 16 vCPUs (Intel Xeon)."]}}